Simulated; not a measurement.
{"formula": "Th2AmAs3", "space_group": "Immm", "property": "magnetic ground state among collinear orders", "method": {"name": "r²SCAN+rVV10", "program": "dft", "known_error": "On compounds of Ce, Yb and the actinides in our tests, it told rightly whether a magnet has a net moment or is an antiferromagnet in 29 of 41, and gave moments to 30 of 43 that have no magnetic order."}, "notes": ["The moments are spins alone, and a site's is that within a sphere whose radius is about 0.4 of its atom's shortest bond.", "A label such as As2 counts that element's sites, in the structure's order.", "The values with spin–orbit coupling rest on a further run, with no atom moved and the spins started along c. All the others leave it out.", "Nearly all the compounds of Am from which the hull is built are copies of like elements' compounds, so a missing competing phase is likelier than usual.", "A partly filled 5f shell has several states in r²SCAN, and a calculation can end in one that is up to 0.1 eV per atom above the lowest, with another gap and another ranking of the magnetic orders. In our tests, r²SCAN's volumes for metals with moments on americium ran from 4 to 15% too large. In our tests against measurement, r²SCAN bound trivalent americium too weakly, by about 0.8 eV for each Am atom, and tetravalent by 0.4. So it can make americium divalent where it really isn't.", "The moments on americium are the spins alone, without the orbital moment. In trivalent americium, the usual kind, the orbital moment cancels the spin, so americium may really have no moment.", "The fillings of the 5f orbitals in these states weren't compared, so some of the difference between them may not be a coupling of the spins.", "DFT can miss strong correlation in the 5f bands of americium, so the real states at the Fermi level may be quite different.", "r²SCAN+rVV10 can give a metal moments that are too large, or that the real one lacks, and can choose the wrong order."], "caution": "Some of these results are doubtful; see the notes after them.", "values": {"magnetic_order": "antiferromagnetic", "kind_of_order_is_decided_in_this_method": true, "net_moment_μB_per_formula_unit": 0.0, "site_moments_μB": {"Am": [6.32, -6.32], "As2": [0.04, -0.04]}, "with_spin_orbit": {"sizes_of_spin_moments_μB": {"Am": 6.07}}, "without_it_on_the_same_k_points": {"sizes_of_spin_moments_μB": {"Am": 6.32}}, "list_of_orders": [{"order": "the ground state's order (spins opposed in none of the Am–Am pairs at 4.25 Å, none at 5.99 Å and 2/3 at 7.34 Å)", "energy_meV_per_magnetic_atom": -25}, {"order": "spins opposed in none of the Am–Am pairs at 4.25 Å, all at 5.99 Å and 2/3 at 7.34 Å", "energy_meV_per_magnetic_atom": -24}, {"order": "spins opposed in all of the Am–Am pairs at 4.25 Å, all at 5.99 Å and 1/3 at 7.34 Å", "energy_meV_per_magnetic_atom": -6.8}, {"order": "spins opposed in all of the Am–Am pairs at 4.25 Å, none at 5.99 Å and 2/3 at 7.34 Å", "energy_meV_per_magnetic_atom": -5.9}, {"order": "parallel spins", "energy_meV_per_magnetic_atom": 0}]}, "structure": {"cell": {"a": 4.246, "b": 5.993, "c": 12.712}, "sites": [["Th", "4i", 0, 0, 0.334], ["Am", "2a", 0, 0, 0], ["As", "2d", 0.5, 0, 0.5], ["As", "4j", 0.5, 0, 0.1679]], "relaxed_in": "r²SCAN+rVV10", "starting_structure": "a guess, made by putting other elements into another crystal's structure, with its cell estimated from like compounds, by learned potentials and a fit to DFT's volumes"}, "ground_state": {"method": "r²SCAN+rVV10", "program": "dft", "energy_above_hull_meV_per_atom": 0}, "notes_on_the_results": {"notes": ["By their coarse meshes of k-points, the list's energies can be several meV off.", "Spins are parallel out to 5.99 Å, and opposed in 2/3 of the Am–Am pairs at 7.34 Å and in none at 8.49 Å. The spins form alternating (001) layers, 6.4 Å apart.", "This is the lowest state found from five collinear starts. The list's distances and energies, per Am, are from rougher runs with fewer k-points, on the structure relaxed from parallel spins. With the full k-points, and relaxed only where that promised a gain, this state lies 23 meV per Am below parallel spins. Relaxing this order promised next to no gain, so its structure is the one to which the parallel start relaxed.", "Spin–orbit coupling takes the ground state's density of states at the Fermi level from 0.39 to 0.47 per eV per atom."]}}